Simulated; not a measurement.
{"formula": "Ti2Pt2GaSb", "space_group": "I-42d", "property": "effective masses", "method": {"name": "r²SCAN without spin–orbit coupling or phonons, as the bare bands' conductivity masses, averaged over each edge's carriers at 300 K", "program": "The DFT code and BoltzTraP2 26.3.1", "known_error": "In our tests against HSE06 with spin–orbit coupling, r²SCAN's mean masses were 8% off for the electrons of 12 semiconductors and 13% off for the holes of nine, which were mostly too light."}, "notes": ["A carrier's mass is the harmonic mean over directions.", "The distance to the next band is the least at one k-point, among the states within 0.1 eV of the edge.", "Spin–orbit coupling on its heavy atoms can change the masses markedly.", "Spin–orbit coupling splits a degenerate valence top, and can make the holes' density-of-states mass lighter.", "The remaining notes are on the crystal's structure and ground state.", "In an intermetallic compound, boride, carbide or silicide of a transition metal, the gap in r²SCAN can be too wide as well as too narrow.", "With spin–orbit coupling a gap in r²SCAN is usually too narrow, so it needn't be nearer the real one than the gap without."], "structure": {"cell": {"a": 6.087, "c": 12.15}, "sites": [["Ti", "8c", 0, 0, 0.2438], ["Pt", "8d", 0.2412, 0.25, 0.125], ["Ga", "4a", 0, 0, 0], ["Sb", "4b", 0, 0, 0.5]], "relaxed_in": "r²SCAN", "starting_structure": "a calculated one from the Open Quantum Materials Database"}, "values": {"electron_mass_mₑ": 0.81, "electron_masses_by_direction_mₑ": {"in the ab plane": 0.64, "along c": 1.8}, "electron_density_of_states_mass_mₑ": 1.1, "effective_density_of_conduction_states_at_300_K_per_cm3": 3e+19, "conduction_bottom_at": "Γ", "distance_to_the_next_conduction_band_eV": 0.0, "hole_mass_mₑ": 1.5, "hole_masses_by_direction_mₑ": {"in the ab plane": 1.5, "along c": 1.6}, "hole_density_of_states_mass_mₑ": 5.3, "effective_density_of_valence_states_at_300_K_per_cm3": 3e+20, "valence_top_at": "Γ", "distance_to_the_next_valence_band_eV": 0.0}, "ground_state": {"method": "r²SCAN", "program": "dft", "energy_above_hull_meV_per_atom": 0, "magnetic_order": "none"}, "notes_on_the_results": {"notes": ["Two bands meet at the valence top."]}, "run_times": {"this_property": ["r²SCAN single point with band energies, 2 runs (12 atoms, 5×5×5 k-mesh): 14 s (bands at 1 k-point) and 23 s (bands at 30 k-points) on 4 vCPUs (AMD EPYC).", "r²SCAN single point with band energies, 5 runs (12 atoms, 5×5×5 k-mesh): from 19 s (bands at 177 k-points) to 31 s (bands at 320 k-points) on 16 vCPUs (AMD EPYC), summing to 2.2 min.", "BoltzTraP2, band interpolation and Boltzmann transport (12 atoms, 10 bands, 689 irreducible k-points): 19 s on 4 vCPUs (Intel Xeon).", "Together these used 38 vCPU-minutes."]}}